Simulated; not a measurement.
{"formula": "GaCrMoO6", "space_group": "P4_2nm", "property": "refractive index and optical absorption", "method": {"name": "r²SCAN+U by independent particles, moved to HSE06's gap, without excitons, local fields, phonons or spin–orbit coupling", "program": "dft", "known_error": "We have no test on magnets, and in our tests on 54 other crystals with direct gaps over 1.2 eV, it missed the refractive index measured below the gap by 3% on average."}, "notes": ["In a magnet one shift for all transitions is crude, and those within an ion's own shell, which colour many such crystals, are missing.", "The onsets share the error of HSE06's gap. In our tests on 44 magnetic insulators of 3d metals, HSE06 missed the measured gap, mostly an edge of absorption, by 0.7 eV on average, and was usually too wide.", "The remaining notes are on the crystal's structure and ground state.", "In our tests on oxides, the gap in r²SCAN with a U missed measured ones by 0.5 eV on average, and was about as often too wide as too narrow.", "r²SCAN+U can choose the wrong magnetic order, or give one to a crystal that really has none."], "values": {"refractive_index_at_long_wavelengths": 2.52, "electronic_permittivity": 6.35, "refractive_index_at_589_nm": 2.77, "refractive_index_at_589_nm_by_polarisation": {"across c": 2.75, "along c": 2.82}, "birefringence_at_long_wavelengths": 0.112, "birefringence_at_589_nm": 0.068, "abbe_number": null, "onset_of_direct_absorption_at_1_per_μm_eV": 2.29, "onset_above_band_gap_eV": 0.04, "onset_of_direct_absorption_at_10_per_μm_eV": 2.9, "direct_absorption_at_589_nm_per_μm": 0, "efficiency_of_an_ideal_solar_cell_0.5_μm_thick_by_direct_absorption_percent": 15.9}, "structure": {"cell": {"a": 4.579, "c": 8.869}, "sites": [["Ga", "2a", 0, 0, 0], ["Cr", "2a", 0, 0, 0.3293], ["Mo", "2a", 0, 0, 0.6635], ["O", "4c", 0.1948, 0.1948, 0.8256], ["O", "4c", 0.1956, 0.1956, 0.5043], ["O", "4c", 0.2001, 0.2001, 0.1641]], "relaxed_in": "r²SCAN+U (U = 1 eV on Cr and 2.7 eV on Mo)", "starting_structure": "a calculated one from the Alexandria database"}, "ground_state": {"method": "r²SCAN+U", "program": "dft", "energy_above_hull_meV_per_atom": 45, "magnetic_order": "antiferromagnetic"}, "notes_on_the_results": {"notes": ["Every transition is moved up by 0.87 eV, which makes the least direct gap 2.25 eV, as in HSE06. That is also its band gap.", "The transition across r²SCAN+U's least direct gap is forbidden or nearly so: its Kane energy 2|p|²/m is under 0.01 eV. The first transition at that point whose mean Kane energy is 1 eV or more lies 1.99 eV higher.", "Some polarisation reaches 1 per μm at 2.27 eV, and at 2.52 eV all of them do, a spread of 0.25 eV. By axis, it is first reached at 2.27 eV across c and 2.52 eV along c.", "Up to 9 eV, the mean ε₂, smoothed, has peaks of 5.9 at 3.3 eV, 10 at 4.6 eV and 4.9 at 7.5 eV.", "The mean index rises by 0.2370 from 656 to 486 nm, for an Abbe number of 7.5, which doesn't count, since the crystal absorbs at or near those wavelengths.", "Sunlight (AM1.5G) offers 9.8 mA/cm² above the band gap of 2.25 eV, of which a film 500 nm thick on a mirror, with no reflection at its front, absorbs 8.9. With only the radiative loss of a perfect absorber with that gap, a film's efficiency would be 15.9%."]}, "run_times": {"this_property": ["HSE06 single point with band energies (36 atoms, 32 k-points, bands at 4 k-points, spin-polarised): 2.0 min on 32 vCPUs (AMD EPYC).", "r²SCAN+U single point with independent-particle optics, 2 runs (36 atoms, 128 k-points, spin-polarised): 65 s (1 k-point for the optics, 84 empty bands) and 22 min (129 empty bands) on 16 vCPUs (AMD EPYC).", "Together these used 7.2 vCPU-hours."]}}